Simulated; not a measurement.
{"formula": "CaMgSn", "space_group": "P-62m", "property": "plasma frequency and Fermi velocity", "method": {"name": "r²SCAN", "program": "The DFT code and BoltzTraP2 26.3.1", "known_error": "In our tests on 28 metals, its plasma frequencies missed the measured ones by 13% in the median and were mostly too high, most of all in the magnets Fe and FeSn, at 1.7 and 2.6 times the measured."}, "caution": "Some of these results are doubtful; see the notes after them.", "values": {"plasma_frequency_eV": null, "rms_fermi_velocity_1e5_m_per_s": null, "resistivity_times_mean_free_path_1e-16_ohm_m2": null}, "structure": {"cell": {"a": 7.677, "c": 4.716}, "sites": [["Ca", "3f", 0.4271, 0, 0], ["Mg", "3g", 0.7511, 0, 0.5], ["Sn", "1a", 0, 0, 0], ["Sn", "2d", "1/3", "2/3", 0.5]], "relaxed_in": "r²SCAN", "starting_structure": "a calculated one from the Open Quantum Materials Database"}, "ground_state": {"method": "r²SCAN", "program": "dft", "energy_above_hull_meV_per_atom": 0, "magnetic_order": "none"}, "notes_on_the_results": {"notes": ["BoltzTraP2 interpolated the bands from 1220 irreducible k-points. The sums over the Fermi surface are at 300 K, without spin–orbit coupling. The plasma frequency is Drude's, unscreened. All electrons are taken to have one mean free path λ, which isn't calculated. Correlations that make electrons heavier are left out. The figures below failed a check, so they are only a guide, and aren't given as values.", "The plasma frequency is 0.10 eV in the ab plane and 0.18 along c, with a root mean square of 0.13. The root-mean-square velocity is 2.71 × 10⁵ m/s. On their own k-mesh, these sums have 0.002 states per eV and atom at the Fermi level.", "The resistivity times λ is 12000 × 10⁻¹⁶ Ω m² in the ab plane and 5000 along c, with a harmonic mean of 8300. A product of over 999 isn't given as a value, since it is only rough, and the k-mesh's noise can make it far too low.", "With under 0.02 states per eV and atom at the Fermi level the sums are unsure, since the k-meshes may miss or misjudge such small pockets of carriers. The valence and conduction bands overlap by next to nothing, if at all, so the number of carriers depends strongly on the temperature.", "A plasma frequency under 0.2 eV may be mostly the k-mesh's noise.", "The remaining notes are on the crystal's structure and ground state.", "The ground state's bands, in r²SCAN, touch or overlap only slightly, and that functional can close a real gap."]}, "run_times": {"this_property": ["r²SCAN single point with band energies (9 atoms, 225 k-points, bands at 42 k-points): 28 s on 4 vCPUs (AMD EPYC).", "r²SCAN single point with band energies, 8 runs (9 atoms, 225 k-points): from 11 s (bands at 96 k-points) to 60 s (bands at 1,220 k-points) on 16 vCPUs (AMD EPYC), summing to 2.9 min.", "BoltzTraP2, band interpolation and Boltzmann transport, 5 runs (9 atoms, 4 bands): from 2 s (42 irreducible k-points) to 12 s (1,220 irreducible k-points) on 4 vCPUs (Intel Xeon), summing to 24 s.", "Together these used 50 vCPU-minutes."]}}